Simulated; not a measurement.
{"formula": "VCoSn", "space_group": "F-43m", "property": "effective masses", "method": {"name": "r²SCAN without spin–orbit coupling or phonons, as the bare bands' conductivity masses, averaged over each edge's carriers at 300 K", "program": "The DFT code and BoltzTraP2 26.3.1", "known_error": "We have no test on the edges of a gap that may lie between d levels, whose masses depend strongly on the functional."}, "notes": ["The distance to the next band is the least at one k-point, among the states within 0.1 eV of the edge.", "Spin–orbit coupling on its heavy atoms can change the masses markedly.", "Spin–orbit coupling splits a degenerate valence top, and in our tests on nine cubic crystals made the holes' density-of-states mass 1.8 times lighter.", "The remaining notes are on the crystal's structure and ground state.", "r²SCAN puts the magnetic metals Cr, Fe and Co too low in energy beside many of their compounds, so one that has been made can seem unstable, most of all where that element is among its competing phases.", "In an intermetallic compound, boride, carbide or silicide of a transition metal, the gap in r²SCAN can be too wide as well as too narrow."], "values": {"electron_mass_mₑ": 0.59, "electron_density_of_states_mass_mₑ": 1.4, "effective_density_of_conduction_states_at_300_K_per_cm3": 4.2e+19, "conduction_bottom_at": "X", "distance_to_the_next_conduction_band_eV": 0.12, "hole_mass_mₑ": 1.6, "hole_density_of_states_mass_mₑ": 6.9, "effective_density_of_valence_states_at_300_K_per_cm3": 4.5e+20, "valence_top_at": "L", "distance_to_the_next_valence_band_eV": 0.0}, "structure": {"cell": {"a": 5.762}, "sites": [["V", "4a", 0, 0, 0], ["Co", "4c", 0.25, 0.25, 0.25], ["Sn", "4b", 0.5, 0.5, 0.5]], "relaxed_in": "r²SCAN", "starting_structure": "a calculated one from the Alexandria database"}, "ground_state": {"method": "r²SCAN", "program": "dft", "energy_above_hull_meV_per_atom": 11, "magnetic_order": "none"}, "notes_on_the_results": {"notes": ["Two bands meet at the valence top."]}, "run_times": {"this_property": ["r²SCAN single point with band energies, 6 runs (3 atoms, 8×8×8 k-mesh): from 6 s (bands at 47 k-points) to 11 s (bands at 320 k-points) on 4 vCPUs (AMD EPYC), summing to 50 s.", "BoltzTraP2, band interpolation and Boltzmann transport (3 atoms, 5 bands, 536 irreducible k-points): 45 s on 4 vCPUs (AMD EPYC).", "Together these used 6.3 vCPU-minutes."]}}